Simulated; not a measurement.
{"formula": "Cu2InGaO4", "space_group": "P-3m1", "property": "point defect", "of": {"defect": "O vacancy", "site": ["O", "2d", "1/3", "2/3", 0.0992]}, "method": {"name": "DD-RSH-CAM supercell at one k-point, with the atoms held where r²SCAN left them after a search in PBEsol, and corrected for its size", "program": "VASP 6.6.1, with our DFT code for the band gap and the permittivities, and pydefect 0.10.1 for the correction", "known_error": "Seven anion vacancies' levels were 0.2 eV from measured ones on average."}, "notes": ["The remaining notes are on the crystal's structure and ground state.", "r²SCAN binds monovalent Cu in oxides too weakly against divalent Cu and the metal, by about 0.1 eV for each Cu atom in our test against measurement. So it makes Cu₂O unstable against CuO and Cu, though the real one is stable.", "r²SCAN puts Cu's and Ag's filled d levels too high, so such a compound's gap is typically 0.8 to 1.5 eV too narrow, and can close."], "caution": "Some of these results are doubtful; see the notes after them.", "structure": {"cell": {"a": 3.132, "c": 11.548}, "sites": [["Cu", "2d", "1/3", "2/3", 0.2584], ["In", "1a", 0, 0, 0], ["Ga", "1b", 0, 0, 0.5], ["O", "2d", "1/3", "2/3", 0.0992], ["O", "2d", "1/3", "2/3", 0.4177]], "relaxed_in": "r²SCAN", "starting_structure": "a calculated one from the Open Quantum Materials Database"}, "values": {"host_band_gap_eV": 2.64, "stable_charges": [0], "further_charges_may_be_stable": true, "transition_levels": []}, "ground_state": {"method": "r²SCAN", "program": "our DFT code", "energy_above_hull_meV_per_atom": 66, "magnetic_order": "none"}, "notes_on_the_results": {"notes": ["Charges from +2 to 0 were calculated, in a supercell of 96 atoms whose images lie 10.9 Å apart. There, at one mean-value k-point, away from Γ, VASP relaxed six defect structures with PBEsol, and then, with r²SCAN, the best at each charge that the defect held. A relaxation stops, often at its first step in the second functional, once it is predicted to gain under 4 meV more in the first or 8 meV in the second, and that gain is counted. One that runs out of steps may have up to 50 meV left. The size correction (after Kumagai and Oba) uses a static permittivity of 6.7 to 11.0 by axis. Of two sites it is on the one that is lowest at a charge of +2, by 0.85 eV in PBEsol. Its other charges were started only there, and on another site its levels may differ.", "VASP then ran DD-RSH-CAM on one of the defect's structures and on the perfect cell, with the atoms held. Those are the states that were stable in r²SCAN or might become so, and the hybrid hasn't tested any other charge. The valence-band top is the perfect cell's highest level, moved by r²SCAN's step from its k-point to the true top, and the gap of 2.6 eV is DD-RSH-CAM's by our DFT code. DD-RSH-CAM's share of exact exchange falls from 100% at short range to 19% at long range, which is the inverse of the crystal's electronic permittivity, and is half way between at 0.3 Å. In our tests DD-RSH-CAM gives Cu₂O its measured gap, but makes those of CuCl, CuBr and CuI 0.5 to 0.8 eV too wide.", "The defect seems to be neutral at every Fermi level, with no level found in the gap. No positive state was found to be stable in the gap. No negative state was found to be stable in the gap.", "Counting from the valence-band top, the study from r²SCAN's energies, in HSE06's gap of 1.9 eV, has no level in the gap.", "At a charge of 0, its nearest Cu (at first 1.84 Å away) moves about 0.3 Å inwards, and its 3 nearest In (at first 2.14 Å away) move about 0.15 Å inwards.", "No run was made at a negative charge, since the search stops where PBEsol shows no level of the defect's own for more electrons, so such a state isn't ruled out.", "The study in r²SCAN has these doubts, which the hybrid hasn't tested. A separate search, for the crystal's doping limits, found this defect lower, with a formation energy at the valence-band top of 1.89 eV at a charge of +2, though perhaps on another site. So a stable charge or a level may be missing or wrong here."]}, "run_times": {"this_property": ["Our DFT code, r²SCAN DFPT permittivity and Born charges with their ground state (8 atoms, 225 k-points, further k-points of its own for the field's response): 24 s on 16 vCPUs (Intel Xeon).", "Our DFT code, RPA@r²SCAN dielectric matrix at one q-point with its ground state (8 atoms, 9 k-points, 881 empty bands, 150 eV screening cutoff): 15 s on 4 vCPUs (Intel Xeon).", "Our DFT code, DD-RSH-CAM single point (8 atoms, 225 k-points): 45 s on 16 vCPUs (AMD EPYC).", "Our DFT code, DD-RSH-CAM's screened stand-in single point with band energies (8 atoms, 225 k-points, bands at 3 k-points): 70 s on 16 vCPUs (AMD EPYC).", "Our DFT code, r²SCAN single point (8 atoms, 144 k-points): 7 s on 4 vCPUs (Intel Xeon Platinum 8488C).", "Our DFT code, HSE06 single point with band energies (8 atoms, 225 k-points, bands at 3 k-points): 48 s on 16 vCPUs (AMD EPYC).", "Our DFT code, r²SCAN single point with band energies (8 atoms, 225 k-points, bands at 4 k-points): 7 s on 4 vCPUs (AMD EPYC).", "Our DFT code, r²SCAN DFPT Γ-point phonons, permittivity and Born charges with their ground state (8 atoms, 225 k-points, further k-points of its own for the field's response): 33 s on 16 vCPUs (AMD EPYC).", "pydefect, finite-size charge corrections, 4 runs: 2 to 3 s each on 4 vCPUs (AMD EPYC), summing to 9 s.", "Its runs, timed or not, include those on the perfect crystal, and the semilocal search for the defect's structures."]}}